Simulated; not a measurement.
{"property": "binding energies and charge levels of a defect pair", "host": "zinc-blende ZnS", "formula": "ZnS", "space_group": "F-43m", "defect": "Al on a site of Zn next to Na on a site of Zn", "symbol": "Al_Zn–Na_Zn", "method": "The defects' values and the gaps are calculated by DFT, and not measured. The main ones are the hybrid HSE06's, with r²SCAN's beside them where those were obtained. The program is the DFT code (and for some runs version 0.2.0), a plane-wave PAW code, at 420 eV, with one mean-value k-point in each supercell. In every functional the cell is held at r²SCAN's lattice, and the host's sites and the distances between them are r²SCAN's. At each charge r²SCAN relaxed many starts in the small cell (sites, bonds made or broken, spins and random moves), and the best of those in the main cell. HSE06 then relaxed the best few at the charges that might be stable, with further starts where a carrier might settle on one atom. Charged cells have Kumagai and Oba's correction (Phys. Rev. B 89, 195205), by our own code, with the static permittivity. Band edges are the perfect crystal's in the same functional, a hybrid's from a coarse mesh plus r²SCAN's change to a fine one, and they aren't shifted to the measured gap. As a check of the size, r²SCAN's lowest structures were relaxed again in the large cell. There is no spin–orbit coupling, dispersion term or vibrational energy. Each run's spin is collinear and fixed. Open shells with no net spin were tried only on dangling bonds in a covalent crystal, or where some moments had turned over by themselves. Holes on separate anions were mostly tried only with parallel spins, so their net spin is undecided.", "known_error": "Against 60 measured levels of pairs, most of them in Si and none a deep one in an oxide, this method's HSE06 missed by 0.09 eV on average and by at most 0.42, so close levels or spins may be in the wrong order, and 14 of the 60 came out metastable or at or beyond a band's edge. Against 18 measured binding energies HSE06 missed by 0.21 eV on average and by at most 0.74, nearly always binding too strongly. Other functionals' values weren't checked against measurements. Levels in wide-gap oxides and nitrides are probably less sure, since they move with the share of exact exchange. The large cell moved about 95% of r²SCAN's levels and bindings by 0.09 eV or less, though it tends to move a layered host's further. Searching 61 defects again, with three times the random moves, found a lower state in HSE06 for 5 of them, by 0.2 to 0.5 eV, and at 7 of 183 stable charges.", "definitions": "The two parts are nearest neighbours of their kinds of site, and an interstitial lies beside its partner or on an atom beside it. A binding energy is the separate parts' energy less the pair's, so it's positive where they attract. At a fixed charge the parts share it in the cheapest way that their counted states allow, which may leave a hole (h⁺) or an electron (e⁻) to the crystal. At a given Fermi level each has its own stable charge, and electrons come and go at that level. A neutral defect is the lowest of its neutral state and its charged ones with their carriers given to the crystal, at the band's edge or self-trapped. Each charge has the lowest sites, shape and spin that were found for it, so a level may join states on unlike sites. Levels are thermodynamic. Stable charges, structures and unlabelled values are HSE06's. A level at or just beyond an edge is of a localised state, and may lie inside the real gap, above all where HSE06's is too narrow. Another functional's values are for the same charges, from its own valence band, and may lie outside its own gap. They're left out where no such state was obtained in it, or its lowest isn't counted. A state isn't counted if a carrier has over 30% of its weight spread on the far half of the atoms, so shallow, hydrogen-like levels are missing, and such a donor or acceptor shows as charged across the gap. Nor is one in which the host breaks down at an extreme charge, by joining its anions with more holes than the parts bring or by further atoms leaving their sites, though most that have a milder charge's shape do count, as do most pairs with v_O at +2. Such states weren't searched in full. A state's energy is its cell's less the perfect cell's, with its electrons exchanged at the valence band's top and no reservoir for its atoms. Its nearest atoms are in Å from its middle. An atom's moment is the spin in its share of the cell, which can be a neighbour's dangling bond's. A small v is a vacancy.", "notes_with_values_in_HSE06_unless_they_name_another_method": ["Some of these results are doubtful; see the notes after them."], "band_gap_eV": {"HSE06": 3.37, "r2SCAN": 2.7}, "binding_energies": {"at_fixed_charge": [{"reaction": "Al_Zn(+1) + Na_Zn(-1) → Al_Zn–Na_Zn(0)", "binding_eV": {"HSE06": 0.5, "r2SCAN": 0.49, "r2SCAN_in_the_large_cell": 0.48}}], "by_fermi_level_in_HSE06": [{"fermi_level": "the valence band's top", "reaction": "Al_Zn(+1) + Na_Zn(-1) → Al_Zn–Na_Zn(0)", "binding_eV": {"HSE06": 0.5}}, {"fermi_level": "mid-gap", "reaction": "Al_Zn(+1) + Na_Zn(-1) → Al_Zn–Na_Zn(0)", "binding_eV": {"HSE06": 0.5}}, {"fermi_level": "the conduction band's bottom", "reaction": "Al_Zn(+1) + Na_Zn(-1) → Al_Zn–Na_Zn(0)", "binding_eV": {"HSE06": 0.5}}], "between_neutral_defects_in_HSE06": {"binding_eV": {"HSE06": 3.87}, "with_their_carriers_in_the_crystal": ["Al_Zn(+1)", "Na_Zn(-1)"]}, "further_apart_in_r2SCAN": {"charge": 0, "about": "Some pairings beyond nearest neighbours, on the nearest pair's kinds of site, each relaxed once at its spin, with no search. A negative energy means that it's bound more strongly.", "pairings": [{"sites_apart_Å": 5.39, "energy_above_the_nearest_pair_eV": {"r2SCAN": 0.18}}]}}, "stable_charges_in_HSE06": [0], "charge_transition_levels": [], "parts_alone": {"Al_Zn": {"stable_charges_in_HSE06": [1], "charge_transition_levels": []}, "Na_Zn": {"stable_charges_in_HSE06": [-1], "charge_transition_levels": []}}, "states": [{"method": "HSE06", "charge": 0, "stable_for_fermi_levels_eV": [0.0, 3.37], "net_spin_μB": 0, "structure": "One Al lies on a 4-fold site of Zn, with 4 S at 2.21 to 2.28 Å. One Na lies on a 4-fold site of Zn, with 4 S at 2.53 to 2.58 Å. Those two atoms are 3.88 Å apart.", "energy_eV": {"HSE06": 4613.06}, "of_which_Kumagai_Oba_correction_eV": 0, "nearest_atoms": ["Al -1.37 0.00 1.37", "Na 1.37 0.00 -1.37", "S -0.16 -1.40 0.16", "S -2.70 -1.28 2.70", "S -2.64 1.34 0.04", "S -0.04 1.34 2.64", "S 2.84 -1.45 -2.84", "S 2.83 1.48 0.10", "S -0.10 1.48 -2.83"]}], "search": {"charges_tried": [-2, -1, 0, 1, 2], "r2SCAN_relaxations_in_the_small_cell": 276, "r2SCAN_relaxations_in_the_main_cell": 15, "HSE06_relaxations": 3}, "host_crystal": {"lattice": "relaxed in r²SCAN", "primitive_cell_Å": ["2.6945 -2.6945 0.0000", "-2.6945 0.0000 -2.6945", "2.6945 2.6945 0.0000"], "atoms_Å": ["Zn 0.0000 0.0000 0.0000", "S 1.3472 -1.3472 -1.3472"], "static_permittivity_in_r2SCAN_xx_yy_zz": [8.5, 8.5, 8.5], "supercells": {"small": {"atoms": 64, "nearest_image_Å": 10.8}, "main": {"atoms": 216, "nearest_image_Å": 16.2, "matrix": [[-3, 0, 3], [-3, 0, -3], [-3, -6, -3]], "k_point": [0.23, -0.23, -0.25]}, "large": {"atoms": 512, "nearest_image_Å": 21.6}}}, "notes_on_the_results": {"notes_with_values_in_HSE06_unless_they_name_another_method": ["Na_Zn(0) has a state whose carrier is too diffuse for this cell (35% of it is on the far half of the atoms), which isn't counted. As the cell gives it, it would be stable by up to 0.18 eV, so a level near that band may be missing."]}, "run_times": ["search of many r²SCAN relaxations, four at a time, in the small cell, 9 runs (64 atoms): 654 to 1,331 s each on 16 vCPUs (AMD EPYC).", "r²SCAN relaxation, in the main cell, 17 runs: 4 to 12 s each on one H100.", "HSE06 band edges, in the primitive cell (2 atoms): 10 s on 32 vCPUs (AMD EPYC).", "r²SCAN band edges, in the primitive cell, 2 runs (2 atoms): 5 to 21 s each on 32 vCPUs (AMD EPYC).", "HSE06 relaxation, in the main cell, 4 runs: 10 to 38 s each on one H100.", "r²SCAN relaxation, in the large cell, 2 runs: 10 to 14 s each on one H100."]}